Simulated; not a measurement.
{"formula": "Zr2Pt2GaBi", "space_group": "I-42d", "property": "electronic permittivity and Born charges", "method": {"name": "HSE06 perturbation theory, with the ions held, on the structure from r²SCAN", "program": "dft", "known_error": "In our tests of HSE06 on 19 crystals without moments, the electronic permittivity was typically 2% from the measured one, and at worst 35% too low."}, "notes": ["The indices and the reflectance, at normal incidence, hold well below the gap and above the vibrations, and the polarisability is by Clausius and Mossotti's relation. A single permittivity is a mean over directions, and the single index and the reflectance follow from the mean electronic permittivity. The principal indices are listed lowest first, and the birefringence is their spread.", "Tensors have x along a and y in the plane of a and b, and a Born tensor is that of the atom at its site's listed position, with a row for each direction of the field.", "The structure's stability wasn't tested in HSE06.", "The values leave out spin–orbit coupling.", "The remaining notes are on the crystal's structure and ground state.", "In an intermetallic compound, boride, carbide or silicide of a transition metal, the gap in r²SCAN can be too wide as well as too narrow.", "With spin–orbit coupling a gap in r²SCAN is usually too narrow, so it needn't be nearer the real one than the gap without."], "caution": "Some of these results are doubtful; see the notes after them.", "values": {"electronic_permittivity": 16.6, "refractive_index": 4.07, "principal_refractive_indices": [4.072, 4.072, 4.081], "birefringence": 0.009, "reflectance_below_the_gap": 0.367, "electronic_polarisability_Å3_per_formula_unit": 25.6, "electronic_permittivity_tensor": [[16.6, 0, 0], [0, 16.6, 0], [0, 0, 16.7]], "born_charges_e": [{"site": "Zr", "mean": 2.56, "tensor": [[2.84, 0.48, 0], [0.44, 2.31, 0], [0, 0, 2.54]]}, {"site": "Pt", "mean": -3.79, "tensor": [[-3.8, 0, 0], [0, -3.79, -0.32], [0, -0.63, -3.78]]}, {"site": "Ga", "mean": 1.49, "tensor": [[1.54, 0.22, 0], [-0.22, 1.54, 0], [0, 0, 1.39]]}, {"site": "Bi", "mean": 0.96, "tensor": [[0.9, -0.25, 0], [0.25, 0.9, 0], [0, 0, 1.08]]}]}, "structure": {"cell": {"a": 6.359, "c": 12.672}, "sites": [["Zr", "8c", 0, 0, 0.2442], ["Pt", "8d", 0.2343, 0.25, 0.125], ["Ga", "4a", 0, 0, 0], ["Bi", "4b", 0, 0, 0.5]], "relaxed_in": "r²SCAN", "starting_structure": "a calculated one from the Open Quantum Materials Database"}, "ground_state": {"method": "r²SCAN", "program": "dft", "energy_above_hull_meV_per_atom": 0, "magnetic_order": "none"}, "notes_on_the_results": {"notes": ["Those differ slightly, which adds to the error of any difference between the runs, and can by itself fail a check.", "The field's first k-mesh was too coarse, so HSE06's response is from a finer one.", "Where the gap without exact exchange is narrow or closed, as it is here, HSE06's electronic permittivity can be far off. In our test on PbS, as HSE06 relaxed it, it was 24% too low."]}, "run_times": {"this_property": ["HSE06 single point (12 atoms, 32 k-points): 25 s on 16 vCPUs (AMD EPYC).", "HSE06 DFPT permittivity and Born charges with their ground state (12 atoms, 32 k-points): 11 min on 32 vCPUs (AMD EPYC).", "r²SCAN DFPT permittivity and Born charges with their ground state (12 atoms, 32 k-points): 4.1 min on 4 vCPUs (AMD EPYC).", "r²SCAN DFPT permittivity and Born charges with their ground state (12 atoms, 5×5×5 k-mesh, further k-points of its own for the field's response): 46 s on 16 vCPUs (AMD EPYC).", "HSE06 DFPT permittivity and Born charges with their ground state (12 atoms, 147 k-points, further k-points of its own for the field's response): 3.7 min on 32 vCPUs (AMD EPYC).", "Together these used 8.6 vCPU-hours."]}}